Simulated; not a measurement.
{"series": "Ions by the loss of hmds from MH3(hmds), in the gas", "what_changes": "the central atom, M", "about": "These values are gathered from the members' own records, and the series may have further members that aren't given here. A pair of members is compared in the methods that have both. The methods disagree on it if two put it in opposite orders, each by more than any stated margin, and it's otherwise too close to tell if one is within that margin. Signs are counted likewise. A percentage is null where the mean size is within the margin. Agreement between methods doesn't show that they're right.", "quantities": [{"quantity": "the threshold at 0 K of dissociative attachment, with the electron on what is lost, in eV", "methods_and_checks": ["A threshold is the least energy that an electron has to bring for the parts at rest, with no barrier or resonance calculated, and a negative one means that the step gives out energy. Single points in PySCF, in a triple-zeta basis with diffuse functions (quadruple zeta for CCSD(T)), on ωB97X-D3(BJ) structures, with a shared spin–orbit shift and, unless the value is vertical, zero-point energy. A member may never have been made. Each ion has the lowest form that any start reached. Other isomers weren't searched for, and may lie lower. Thresholds of attachment aren't checked against measurements."], "members": [{"member": "e⁻ + SiH3(hmds) → SiH3 + hmds⁻", "ωB97M-V": 2.02, "PBE0-D3(BJ)": 1.95, "r²SCAN-D4": 1.76, "B2GP-PLYP-D3(BJ)": 2.01}, {"member": "e⁻ + GeH3(hmds) → GeH3 + hmds⁻", "ωB97M-V": 1.17, "PBE0-D3(BJ)": 1.22, "r²SCAN-D4": 1.04, "B2GP-PLYP-D3(BJ)": 1.31}, {"member": "e⁻ + SnH3(hmds) → SnH3 + hmds⁻", "ωB97M-V": 0.81, "PBE0-D3(BJ)": 0.84, "r²SCAN-D4": 0.66, "B2GP-PLYP-D3(BJ)": 0.95}], "agreement": {"margin": 0.05, "all methods": {"on_each_member's_sign": {"agree": 3, "disagree": 0}, "on_each_pair's_order": {"agree": 3, "disagree": 0}}, "PBE0-D3(BJ) against ωB97M-V": {"on_each_member's_sign": {"agree": 3, "disagree": 0}, "on_each_pair's_order": {"agree": 3, "disagree": 0}, "mean_difference": 0.00333, "mean_absolute_difference_as_percent_of_the_mean_size": 3.8, "mean_absolute_difference_in_changes_between_members_as_percent_of_their_mean_size": 9.9}, "r²SCAN-D4 against ωB97M-V": {"on_each_member's_sign": {"agree": 3, "disagree": 0}, "on_each_pair's_order": {"agree": 3, "disagree": 0}, "mean_difference": -0.18, "mean_absolute_difference_as_percent_of_the_mean_size": 13.5, "mean_absolute_difference_in_changes_between_members_as_percent_of_their_mean_size": 10.7}, "B2GP-PLYP-D3(BJ) against ωB97M-V": {"on_each_member's_sign": {"agree": 3, "disagree": 0}, "on_each_pair's_order": {"agree": 3, "disagree": 0}, "mean_difference": 0.09, "mean_absolute_difference_as_percent_of_the_mean_size": 7.3, "mean_absolute_difference_in_changes_between_members_as_percent_of_their_mean_size": 12.4}}}, {"quantity": "the threshold at 0 K of dissociative ionisation, in eV", "methods_and_checks": ["A threshold is the least energy that an electron has to bring for the parts at rest, with no barrier or resonance calculated, and a negative one means that the step gives out energy. Single points in PySCF, in a triple-zeta basis with diffuse functions (quadruple zeta for CCSD(T)), on ωB97X-D3(BJ) structures, with a shared spin–orbit shift and, unless the value is vertical, zero-point energy. A member may never have been made. Each ion has the lowest form that any start reached. Other isomers weren't searched for, and may lie lower. The check that follows covers only the members that are marked as within it. On 16 measured thresholds of dissociative ionisation (of halomethanes, three hydrides and three carbonyls), ωB97M-V is off by a mean of 0.25 eV (2.1%), which passes the limit of 3% that was set beforehand, as do its trends."], "members": [{"member": "e⁻ + SiH3(hmds) → SiH3⁺ + hmds + 2 e⁻", "ωB97M-V": 12.6, "PBE0-D3(BJ)": 12.61, "r²SCAN-D4": 12.55, "B2GP-PLYP-D3(BJ)": 12.65}, {"member": "e⁻ + GeH3(hmds) → GeH3⁺ + hmds + 2 e⁻", "ωB97M-V": 11.67, "PBE0-D3(BJ)": 11.67, "r²SCAN-D4": 11.64, "B2GP-PLYP-D3(BJ)": 11.83}, {"member": "e⁻ + SnH3(hmds) → SnH3⁺ + hmds + 2 e⁻", "ωB97M-V": 10.98, "PBE0-D3(BJ)": 10.91, "r²SCAN-D4": 10.85, "B2GP-PLYP-D3(BJ)": 11.14}], "agreement": {"margin": 0.05, "all methods": {"on_each_member's_sign": {"agree": 3, "disagree": 0}, "on_each_pair's_order": {"agree": 3, "disagree": 0}}, "PBE0-D3(BJ) against ωB97M-V": {"on_each_member's_sign": {"agree": 3, "disagree": 0}, "on_each_pair's_order": {"agree": 3, "disagree": 0}, "mean_difference": -0.02, "mean_absolute_difference_as_percent_of_the_mean_size": 0.2, "mean_absolute_difference_in_changes_between_members_as_percent_of_their_mean_size": 4.9}, "r²SCAN-D4 against ωB97M-V": {"on_each_member's_sign": {"agree": 3, "disagree": 0}, "on_each_pair's_order": {"agree": 3, "disagree": 0}, "mean_difference": -0.07, "mean_absolute_difference_as_percent_of_the_mean_size": 0.6, "mean_absolute_difference_in_changes_between_members_as_percent_of_their_mean_size": 6.2}, "B2GP-PLYP-D3(BJ) against ωB97M-V": {"on_each_member's_sign": {"agree": 3, "disagree": 0}, "on_each_pair's_order": {"agree": 3, "disagree": 0}, "mean_difference": 0.123, "mean_absolute_difference_as_percent_of_the_mean_size": 1.0, "mean_absolute_difference_in_changes_between_members_as_percent_of_their_mean_size": 6.8}}}, {"quantity": "the threshold at 0 K of dissociative attachment, with the electron on what remains, in eV", "methods_and_checks": ["A threshold is the least energy that an electron has to bring for the parts at rest, with no barrier or resonance calculated, and a negative one means that the step gives out energy. Single points in PySCF, in a triple-zeta basis with diffuse functions (quadruple zeta for CCSD(T)), on ωB97X-D3(BJ) structures, with a shared spin–orbit shift and, unless the value is vertical, zero-point energy. A member may never have been made. Each ion has the lowest form that any start reached. Other isomers weren't searched for, and may lie lower. Thresholds of attachment aren't checked against measurements."], "members": [{"member": "e⁻ + SiH3(hmds) → SiH3⁻ + hmds", "ωB97M-V": 3.18, "PBE0-D3(BJ)": 3.08, "r²SCAN-D4": 2.94, "B2GP-PLYP-D3(BJ)": 3.39}, {"member": "e⁻ + GeH3(hmds) → GeH3⁻ + hmds", "ωB97M-V": 2.14, "PBE0-D3(BJ)": 2.08, "r²SCAN-D4": 1.9, "B2GP-PLYP-D3(BJ)": 2.41}, {"member": "e⁻ + SnH3(hmds) → SnH3⁻ + hmds", "ωB97M-V": 1.55, "PBE0-D3(BJ)": 1.45, "r²SCAN-D4": 1.26, "B2GP-PLYP-D3(BJ)": 1.75}], "agreement": {"margin": 0.05, "all methods": {"on_each_member's_sign": {"agree": 3, "disagree": 0}, "on_each_pair's_order": {"agree": 3, "disagree": 0}}, "PBE0-D3(BJ) against ωB97M-V": {"on_each_member's_sign": {"agree": 3, "disagree": 0}, "on_each_pair's_order": {"agree": 3, "disagree": 0}, "mean_difference": -0.0867, "mean_absolute_difference_as_percent_of_the_mean_size": 3.8, "mean_absolute_difference_in_changes_between_members_as_percent_of_their_mean_size": 2.5}, "r²SCAN-D4 against ωB97M-V": {"on_each_member's_sign": {"agree": 3, "disagree": 0}, "on_each_pair's_order": {"agree": 3, "disagree": 0}, "mean_difference": -0.257, "mean_absolute_difference_as_percent_of_the_mean_size": 11.2, "mean_absolute_difference_in_changes_between_members_as_percent_of_their_mean_size": 3.1}, "B2GP-PLYP-D3(BJ) against ωB97M-V": {"on_each_member's_sign": {"agree": 3, "disagree": 0}, "on_each_pair's_order": {"agree": 3, "disagree": 0}, "mean_difference": 0.227, "mean_absolute_difference_as_percent_of_the_mean_size": 9.9, "mean_absolute_difference_in_changes_between_members_as_percent_of_their_mean_size": 4.3}}}]}